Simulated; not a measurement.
{"formula": "Li3Cr2PuSe6", "space_group": "C2/m", "property": "magnetic ground state among collinear orders", "method": {"name": "r²SCAN", "program": "dft", "known_error": "On compounds of Ce, Yb and the actinides in our tests, it told rightly whether a magnet has a net moment or is an antiferromagnet in 29 of 41, and gave moments to 30 of 43 that have no magnetic order."}, "notes": ["The moments are spins alone, and a site's is that within a sphere whose radius is about 0.4 of its atom's shortest bond.", "A label such as Se1 counts that element's sites, in the structure's order.", "The values with spin–orbit coupling rest on a further run, with no atom moved and the spins started along c. All the others leave it out. A small change in an actinide's spin doesn't show that the coupling matters little.", "A partly filled 5f shell has several states in r²SCAN, and a calculation can end in one that is up to 0.1 eV per atom above the lowest, with another gap and another ranking of the magnetic orders.", "The moments on plutonium are the spins alone, without the orbital moment, which opposes the spin and is usually as large or larger. The real moments on plutonium, and their order, may be quite different, or they may vanish. With five 5f electrons plutonium's real moment is about 1 μB at most, and with six it is zero, so a larger spin here doesn't mean a larger real moment.", "r²SCAN puts the filled 5f levels of plutonium too high and the empty ones too low, so the real gap may be much wider than r²SCAN's.", "With spin–orbit coupling a gap in r²SCAN is usually too narrow, so it needn't be nearer the real one than the gap without."], "caution": "Some of these results are doubtful; see the notes after them.", "values": {"magnetic_order": "ferromagnetic", "kind_of_order_is_decided_in_this_method": true, "net_moment_μB_per_formula_unit": 11.0, "magnetisation_T": 0.53, "site_moments_μB": {"Cr": 3.03, "Pu": 4.77, "Se1": -0.1, "Se2": -0.11}, "with_spin_orbit": {"sizes_of_spin_moments_μB": {"Cr": 3.04, "Pu": 4.57}, "net_spin_moment_μB_per_formula_unit": 10.86}, "without_it_on_the_same_k_points": {"sizes_of_spin_moments_μB": {"Cr": 3.03, "Pu": 4.77}, "net_spin_moment_μB_per_formula_unit": 11.0}, "list_of_orders": [{"order": "parallel spins", "energy_meV_per_magnetic_atom": 0}, {"order": "spins opposed in none of the Cr–Cr pairs at 3.81 Å, none of the Cr–Pu pairs at 3.82 Å, all at 6.80 Å and all of the Cr–Cr pairs at 6.80 Å", "energy_meV_per_magnetic_atom": 1.0}, {"order": "spins opposed in half of the Cr–Cr pairs at 3.81 Å, 1/3 of the Cr–Pu pairs at 3.82 Å, half at 6.80 Å and 1/4 of the Cr–Cr pairs at 6.80 Å", "energy_meV_per_magnetic_atom": 29}, {"order": "spins opposed in all of the Cr–Cr pairs at 3.81 Å, 1/3 of the Cr–Pu pairs at 3.82 Å, all at 6.80 Å and half of the Cr–Cr pairs at 6.80 Å", "energy_meV_per_magnetic_atom": 35}, {"order": "Cr opposed to Pu (spins opposed in none of the Cr–Cr pairs at 3.81 Å, all of the Cr–Pu pairs at 3.82 Å, all at 6.80 Å and none of the Cr–Cr pairs at 6.80 Å)", "energy_meV_per_magnetic_atom": 42}]}, "structure": {"cell": {"a": 6.604, "b": 11.471, "c": 6.805, "beta": 109.05}, "sites": [["Li", "2a", 0, 0, 0], ["Li", "4g", 0, 0.3355, 0], ["Cr", "4h", 0, 0.1669, 0.5], ["Pu", "2d", 0, 0.5, 0.5], ["Se", "4i", 0.2147, 0, 0.7402], ["Se", "8j", 0.239, 0.183, 0.2652]], "relaxed_in": "r²SCAN", "starting_structure": "a calculated one from the Alexandria database"}, "ground_state": {"method": "r²SCAN", "program": "dft", "energy_above_hull_meV_per_atom": 34}, "notes_on_the_results": {"notes": ["By their coarse meshes of k-points, the list's energies can be several meV off.", "This is the lowest state found from 17 collinear starts. The list's distances and energies, per Cr or Pu atom, are from rougher runs with fewer k-points, on the structure relaxed from parallel spins. With the full k-points, and relaxed only where that promised a gain, the best other state lies 1.2 meV per Cr or Pu atom higher. The list leaves out further states, from +30 up."]}}